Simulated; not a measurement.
{"formula": "Sc4PbC2S", "space_group": "P-6m2", "property": "relaxed structure and formation energy", "method": {"name": "r²SCAN", "program": "dft", "known_error": "On alloys and other crystals with few anions or none in our tests, it missed measured formation enthalpies by 0.05 eV per atom and volumes by 1.5% on average. Its competing phases and elements may have used any of our builds. Put on one zero, their energies agreed within 0.13 meV per atom in nine of ten, but about one magnetic run in fifty ended in another state."}, "notes": ["A learned potential took the relaxation's first steps, and DFT finished it. No distortion of lower symmetry was looked for, except any that an order of spins or orbitals brings, so the crystal may be unstable against one.", "The values with spin–orbit coupling rest on a further run, with no atom moved. All the others leave it out.", "The hull is built from a list of measured and predicted phases of these elements, in the same method. Most of those were relaxed by a learned potential and then loosely by DFT, which in a few left the potential's cell as it was.", "In our tests the cohesive energies of 22 transition metals missed by 0.4 eV per atom on average, and a compound carries its elements' errors in proportion.", "Without spin–orbit coupling, which lowers free atoms of Tl, Pb, Bi and Po, the cohesive energy is too high.", "The states at the Fermi level are averaged over about 0.1 eV.", "A label such as Sc1 counts that element's sites, in the structure's order.", "Our list of phases has no other structure of this formula, so none was compared."], "structure": {"cell": {"a": 3.427, "c": 13.439}, "sites": [["Sc", "2g", 0, 0, 0.3695], ["Sc", "2h", "1/3", "2/3", 0.1896], ["Pb", "1a", 0, 0, 0], ["C", "2i", "2/3", "1/3", 0.2766], ["S", "1d", "1/3", "2/3", 0.5]], "relaxed_in": "r²SCAN", "before_relaxation": {"source": "a calculated one from the Open Quantum Materials Database", "space_group": "P-6m2", "cell": {"a": 3.428, "c": 13.534}, "sites": [["Sc", "2g", 0, 0, 0.3705], ["Sc", "2h", "1/3", "2/3", 0.1916], ["Pb", "1a", 0, 0, 0], ["C", "2i", "2/3", "1/3", 0.2775], ["S", "1d", "1/3", "2/3", 0.5]]}}, "values": {"formation_energy_eV_per_atom": -1.149, "energy_above_hull_meV_per_atom": 0, "cohesive_energy_eV_per_atom": 5.79, "band_gap_eV": 0.0, "states_at_fermi_level_per_eV_per_atom": 0.19, "unenhanced_sommerfeld_coefficient_mJ_per_K2_per_mol_of_atoms": 0.45, "density_g_per_cm3": 5.38, "volume_Å3_per_atom": 17.09, "magnetic_order": "none", "formation_energy_with_spin_orbit_eV_per_atom": -1.153, "band_gap_with_spin_orbit_eV": 0.0, "states_at_fermi_level_with_spin_orbit_per_eV_per_atom": 0.2, "dimensions_of_bonding": 3, "is_polar": false, "nearest_neighbours_Å": {"Sc–C": 2.3, "Sc–S": 2.64, "Sc–Pb": 3.23}, "neighbours": {"Sc1": "3 C at 2.34 Å, 3 S at 2.64 Å and 10 Sc (3 at 3.12, 6 at 3.43 and 1 at 3.51 Å) [ScC₃S₃ octahedron, angles 81 to 94°]", "Sc2": "3 C at 2.30 Å, 9 Sc (3 at 3.12 and 6 at 3.43 Å) and 3 Pb at 3.23 Å", "Pb": "6 Sc at 3.23 Å and 6 Pb at 3.43 Å [anticuboctahedron]", "C": "6 Sc (3 at 2.30 and 3 at 2.34 Å)", "S": "6 Sc at 2.64 Å"}, "lowest_mixture_of_other_formulas": [{"formula": "Sc2PbC", "space_group": "P6_3/mmc", "share_of_atoms": 0.5, "formation_energy_eV_per_atom": -0.748, "structure_is_from": "OQMD"}, {"formula": "Sc2CS", "space_group": "R-3m", "share_of_atoms": 0.5, "formation_energy_eV_per_atom": -1.551, "structure_is_from": "Alexandria"}], "energy_above_that_mixture_meV_per_atom": 0}, "notes_on_the_results": {"notes": ["Through its 3 C and 3 S, Sc1 shares a face with 1 Sc, edges with 9 Sc, and corners with 9 Sc (Sc–C/S–Sc 136 to 178°). Through its 3 C, Sc2 shares edges with 3 Sc, and corners with 9 Sc (Sc–C–Sc 96 to 178°). That count leaves out Pb.", "The formation energy is relative to hcp Sc (ferromagnetic in r²SCAN, unlike the real metal; the moments lower that metal by about 40 meV per Sc atom), fcc Pb, graphite and orthorhombic S₈.", "No lower state came from starting with parallel spins."]}, "run_times": {"relaxation_and_ground_state": ["The learned potential PET-MAD, first guess at the structure, which DFT may not use (8 atoms): 12 s on 4 vCPUs (AMD EPYC).", "r²SCAN single point, 5 runs (8 atoms): from 11 s (300 k-points, light settings) to 25 s (900 k-points) on 4 vCPUs (Intel Xeon), summing to 89 s.", "r²SCAN relaxation (8 atoms, 363 k-points, 5 steps): 31 s on 4 vCPUs (Intel Xeon).", "r²SCAN single point with band energies (8 atoms, 432 k-points, bands at 144 k-points): 32 s on 4 vCPUs (Intel Xeon).", "r²SCAN single point with density of states (8 atoms, 243 k-points, 1,944-point k-mesh for the density of states): 17 s on 4 vCPUs (Intel Xeon).", "r²SCAN+SOC single point with density of states (8 atoms, 243 k-points, 1,944-point k-mesh for the density of states): 17 s on 16 vCPUs (Intel Xeon).", "Together these used 17 vCPU-minutes."]}}